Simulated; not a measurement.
{"formula": "Y4SnAsSe2", "space_group": "P2/m", "property": "optical response and colour of a metal", "method": {"name": "r²SCAN+rVV10", "program": "dft", "known_error": "In our tests on 21 metals, its reflectance near 633 nm missed the measured one by 4 percentage points in the median, but by 19 to 28 in copper, TiN and AuAl₂, and in an earlier test by 38 in VN."}, "notes": ["The spectrum is that of independent particles, without local fields or spin–orbit coupling. The free electrons' damping isn't calculated, but taken as 0.1 eV. The transitions between bands are smeared by 0.1 eV, and their lifetimes, which would smooth peaks and dips, are left out.", "A reflectance is a flat surface's at normal incidence, and the colour is that of its mirror reflection in daylight. They and ε are means over polarisations. The film is free-standing and has that mean ε, and the sunlight is AM1.5G. The sphere is far smaller than the wavelength, and a value for a range is a mean over photon energy.", "The lowest plasmon is taken as the first energy at which ε₁ rises through zero with an ε₂ under 2, or under 5 if that zero is sharp. The strongest peak of energy loss can lie far higher. Over 8 eV ε₁ often grazes zero, so the plasmon can be many eV wide, and another zero could have counted. Its energy hasn't been tested against measurement."], "values": {"unscreened_plasma_energy_of_free_electrons_eV": 3.65, "polarisation_of_plasmon_and_onset": "none, as they are those of the mean ε", "lowest_plasmon_eV": 15.74, "interband_onset_eV": null, "reflectance_percent": {"450 nm": 34, "550 nm": 32, "633 nm": 32, "650 nm": 33}, "permittivity_at_633_nm": {"ε1": 5.5, "ε2": 8.1}, "interband_ε2": {"0.5 eV": 5.2, "0.75 eV": 4.8, "1 eV": 3.9, "1.25 eV": 6.6, "1.5 eV": 8.6, "2 eV": 7.8, "3 eV": 8.7, "5 eV": 7.7}, "colour_CIELAB": {"L*": 63, "a*": 1, "b*": -3, "C*": 3}, "sunlight_absorbed_by_an_opaque_piece_percent": 63, "daylight_through_a_10_nm_film_percent": 46, "width_of_hyperbolic_range_eV": 0.0, "absorption_of_a_small_sphere_in_water_um2_per_um3": {"400 to 700 nm": 14, "700 to 1350 nm": 9.4}, "mean_interband_ε2_from_800_to_2500_nm": 5.6}, "structure": {"cell": {"a": 7.206, "b": 4.16, "c": 7.237, "beta": 109.47}, "sites": [["Y", "2m", 0.2422, 0, 0.7415], ["Y", "2n", 0.2489, 0.5, 0.2563], ["Sn", "1a", 0, 0, 0], ["As", "1f", 0, 0.5, 0.5], ["Se", "1e", 0.5, 0.5, 0], ["Se", "1g", 0.5, 0, 0.5]], "relaxed_in": "r²SCAN+rVV10", "starting_structure": "a calculated one from the Alexandria database"}, "ground_state": {"method": "r²SCAN+rVV10", "program": "dft", "energy_above_hull_meV_per_atom": 24, "magnetic_order": "none"}, "notes_on_the_results": {"notes": ["The mean ε₁ first rises through zero at 1.00 eV, but with an ε₂ of 5.3 that is too damped to count as a plasmon. The lowest zero that is sharp, or has little loss, is the plasmon at 15.74 eV.", "Up to 8 eV, the mean ε₂ of the transitions between bands has local peaks of 8.7 at 1.6 eV and 9.0 at 2.8 eV. It is already over 1 at 0.3 eV, the lowest energy that is looked at, so no onset is given. A clear window, in which it stays under 1 just above the plasmon, is looked for only where the plasmon lies under 5 eV.", "At 633 nm, depending on the polarisation, the reflectance runs from 30 to 35%, a contrast of 5 points.", "Between 0.5 and 5 eV, a small sphere of it in water absorbs with its most prominent peak at 0.92 eV, where its cross-section for each volume is 17 μm² per μm³ and ε is −3.4 + 4.1i for the polarisation that absorbs most. By 5 eV that cross-section has risen further, to 43. The sphere's plasmon needs ε₁ near −3.5 and a small ε₂.", "From 6.19 eV to 6.85 eV, ε₁ is negative for one polarisation and positive for another, and that is the widest of several such stretches. But to count as hyperbolic it has to be larger in size than ε₂ in both, and no such range is 0.05 eV wide. Within that stretch it comes nearest at 6.63 eV, where ε is −1.3 + 7.4i along b and 1.2 + 7.5i perpendicular to the bc plane."]}, "run_times": {"this_property": ["r²SCAN+rVV10 single point with independent-particle optics (8 atoms, 288 k-points, 72-point k-mesh for the optics, 131 bands, k·p interpolation between the k-points): 29 s on 16 vCPUs (AMD EPYC)."]}}